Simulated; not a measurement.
{"formula": "EuAuSb", "space_group": "P6_3/mmc", "property": "relaxed structure and ground state", "method": {"name": "PBE+D3", "program": "dft", "in_general": "The crystal is relaxed with density functional theory in a plane-wave PAW code, using PBE+D3, with spin. That is PBE, a GGA functional, with the D3(BJ) correction for dispersion forces. DFT starts from a learned potential's guess (PET-MAD or PET-OMat) where that lies near the starting structure, and from the starting structure too where the guess goes far. A few collinear magnetic orders are tried wherever a moment survives, and the relaxation keeps the starting symmetry unless such an order lowers it. All this is at 0 K, for perfectly ordered crystals, without zero-point energy, spin–orbit coupling or a Hubbard U."}, "caution": "Some of these results are doubtful; see the notes after them.", "values": {"volume_Å3_per_atom": 25.46, "density_g_per_cm3": 10.23, "formation_energy_eV_per_atom": -0.877, "band_gap_eV": 0.0, "magnetic_order": "ferromagnetic", "net_spin_moment_μB_per_formula_unit": 6.99, "largest_atomic_spin_moment_μB": 6.82}, "structure": {"cell": {"a": 4.702, "c": 7.978}, "sites": [["Eu", "2a", 0, 0, 0], ["Au", "2c", "1/3", "2/3", 0.25], ["Sb", "2d", "1/3", "2/3", 0.75]], "relaxed_in": "PBE+D3", "starting_structure": "a measured one from the Crystallography Open Database", "before_relaxation": {"space_group": "P6_3/mmc", "cell": {"a": 4.669, "c": 8.486}, "sites": [["Eu", "2a", 0, 0, 0], ["Au", "2c", "1/3", "2/3", 0.25], ["Sb", "2d", "1/3", "2/3", 0.75]]}}, "measured": ["Measured at an unlisted temperature: a = 4.669 Å and c = 8.486 Å (Zeitschrift für Naturforschung B 36, 1193, 1981; COD 7209387). The relaxed volume is 4.7% smaller."], "notes_on_the_results": {"notes": ["Relaxed EuAuSb: space group P6_3/mmc, 6 atoms in the primitive cell, 25.46 Å³ per atom, 10.23 g/cm³", "Neighbours: Eu has 6 Au at 3.37 Å, 6 Sb at 3.37 Å and 2 Eu at 3.99 Å. Au has 3 Sb at 2.71 Å and 6 Eu at 3.37 Å. Sb has 3 Au at 2.71 Å and 6 Eu at 3.37 Å.", "Formation energy: −0.877 eV per atom, from bcc Eu (space group Im-3m, antiferromagnetic in PBE+D3), fcc Au (space group Fm-3m) and rhombohedral Sb (space group R-3m).", "Magnetism: ferromagnetic, with a net moment of 6.99 μB per formula unit (μ₀M = 1.067 T). The moments within atomic spheres, whose radii are about 0.4 of each atom's shortest bond and so grow with it, are Eu 6.82 μB.", "This is the lowest state found from six collinear starts. On the structure relaxed from parallel spins, rougher runs with fewer k-points give the states these energies in meV per Eu, by the share of Eu–Eu pairs that are opposed: parallel, 0; half at 3.99 Å and none at 4.70 Å, +11.5; none at 3.99 Å and 2/3 at 4.70 Å, +14.5; half at 3.99 Å and 2/3 at 4.70 Å, +18.6; all at 3.99 Å and none at 4.70 Å, +19.3. With the full k-points, and relaxed only where that promised a gain, the best other state of short period lies 13.5 meV per Eu higher. An order that turns over less often, as with two layers up and two down, or unevenly, as with one spin in four, lies closer to parallel spins, at +11.1 meV per Eu with the full k-points, but isn't counted as the best other state. The list leaves out further states, from +21 up.", "Band gap (PBE+D3): none, as the valence and conduction bands overlap, by at least 0.69 eV. The density of states at the Fermi level, averaged over about 0.1 eV, is 0.27 per eV per atom. Its spin polarisation is 87%, in favour of the majority spin. But PBE puts europium's filled 4f states too high, which often closes a gap, and makes what is said of the two spins unreliable. The electrons here nearly fill whole bands, so the real crystal may well be a semiconductor."], "on_the_method": {"caveats": ["The density of states at the Fermi level, averaged over about 0.1 eV, is 0.27 per eV per atom. Its spin polarisation is 87%, in favour of the majority spin. But PBE puts europium's filled 4f states too high, which often closes a gap, and makes what is said of the two spins unreliable."]}}, "run_times": {"this_calculation": ["PBE+D3 single point, 11 runs (spin-polarised): from 6 s (6 atoms, 75 k-points) to 86 s (12 atoms, 432 k-points) on 4 vCPUs (AMD EPYC), summing to 4.2 min.", "PBE+D3 single point, 2 runs (12 atoms, spin-polarised): 29 s (256 k-points, light settings) and 36 s (432 k-points) on 16 vCPUs (Intel Xeon).", "PBE+D3 relaxation (6 atoms, 320 k-points, spin-polarised, 6 steps): 18 s on 4 vCPUs (AMD EPYC).", "PBE+D3 single point with band energies, 3 runs (6 atoms, 864 k-points, spin-polarised): from 19 s (bands at 35 k-points) to 39 s (bands at 138 k-points) on 4 vCPUs (AMD EPYC), summing to 80 s.", "PBE+D3 single point with band energies (6 atoms, 864 k-points, bands at 384 k-points, spin-polarised): 15 s on 16 vCPUs (AMD EPYC).", "s-dftd3, D3 dispersion energies at several volumes (6 atoms): 1 s on 4 vCPUs (AMD EPYC).", "Together these used 45 vCPU-minutes."]}}